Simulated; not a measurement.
{"material": "amorphous SiO₂/largely crystalline HfO₂ with an oxide layer of 75% Ce and 25% Sr", "family": "dipole layers between amorphous silica and largely crystalline hafnia", "design": {"dopant": "Sr", "codopant": "Ce", "share": 75}, "added_cations_1e14_per_cm2": {"Ce": 5.44, "Sr": 1.81}, "method": "Learned potentials made this structure. NEP89 quenched the two films, and PET-MAD relaxed them, and then, with every mass set to 25 u, melted the middle of the stack at 5000 K, held it at 3200 K for 4.5 ps, cooled it to 1400 K in 9 ps and then to 100 K, and relaxed it. r²SCAN at 500 eV (PAW, Γ point, dipole correction) then relaxed it for up to 12 steps, towards 0.12 eV/Å. Atoms tagged 0 stayed where the potentials put them, and those tagged 2 moved as one body. The undoped stacks' and crystalline oxides' values were calculated beforehand in the DFT code, with the same PAW files. A threshold shift is the vacuum step of a blank, which is the same stack with a layer of HfO₂, less this stack's.", "check_against_measurements": "This method missed its check: for six elements, differences between mean shifts were 0.32 V off, where 0.25 was allowed and predicting no change gives 0.44. That supports a large change's direction, and not its size. The other quantities are unchecked. No measured shift was compared for Ce. Measured with Sr alone, in other stacks: the most negative of five caps of unknown dose (Kirsch et al., Applied Physics Letters, 2008), whose shifts were 0.25 to 0.6 V in size (Sivasubramani et al., VLSI Symposium 2007).", "limits": "There is no silicon channel, gate metal or fixed charge, and the layer was put at the interface by hand. The potentials have no explicit long-range electrostatics. PET-MAD's energies favour large dipoles more than r²SCAN's do, so it probably exaggerates differences between layers. The slab's free faces can set its gap. The melt's height is fixed by an assumed volume for each oxide, which the added thickness mostly repeats.", "note": "This is one small glass. Its step scatters from glass to glass by 0.6 to 1.2 V, depending on the layer, so only the mean of many is a prediction. A state's shares are as the DFT code divides it among the atoms, and another division would give other shares.", "zero_of_the_shifts": "The blank only adds HfO₂ to HfO₂, which should shift nothing, yet its vacuum step lies 0.26 ± 0.05 V from that of the stack with no layer, for an unknown cause. So the zero of these shifts is unsure by about that much, and those from the blank were mostly more negative than the measured ones.", "threshold_shift_of_all_cells_V": {"mean": -0.599, "standard_error": 0.063, "cells": 122, "mean_from_the_stack_with_no_layer": -0.347}, "r2SCAN": {"vacuum_step_hafnia_less_silica_eV": -1.876, "slab_gap_eV": 1.269, "highest_filled_state_shares": {"Si": 0.04, "O": 0.94, "Hf": 0.0, "Ce": 0.01, "Sr": 0.01}, "lowest_empty_state_shares": {"Si": 0.0, "O": 0.04, "Hf": 0.0, "Ce": 0.96, "Sr": 0.0}, "threshold_shift_V": 0.182, "largest_force_left_eV_per_angstrom": 0.092, "dopants": {"Ce": {"effective_coordination_number": 4.53, "oxygen_bond_angstrom": 2.189, "share_of_its_oxygens_on_Si": 0.52, "share_of_its_oxygens_on_Hf": 0.35}, "Sr": {"effective_coordination_number": 4.98, "oxygen_bond_angstrom": 2.533, "share_of_its_oxygens_on_Si": 0.64, "share_of_its_oxygens_on_Hf": 0.27}}, "Si_O_Si_bridges": 40, "oxygens_on_one_Si": 16, "O_O_bonds": 0}, "structure_from_the_learned_potentials": {"cell_angstrom": [10.5, 10.5, 29.0], "elements": "Si O O O O O Si O O O O O Si Si O Si O O O Si O O O Si O Si Si Si O O Si Si O Si Si Si O O O Si Si O Si O O Si O O O O O Si O Si O O O O Si O Si O Si O O O O O O O O O O O O O O O Hf Hf O O O O O Hf Hf Hf Hf O O O O O O O Hf O Hf Hf O Hf O Hf Hf O O O O O Hf O O O O O O Hf O O O Hf O O Hf Hf O Hf O O Hf O Hf Hf O Hf O O O O O O Hf Hf O O O O Ce O O O O Sr Ce O Ce Ce O Ce Sr O O O O Ce", "tags": "1101111100111111100001001000011101100010000010000010101010100010111001111112221212212121112122112122222122211121121221121211111222122122111222111111111111111111111111", "positions_angstrom": [[0.618, 3.509, 10.346], [1.138, 8.572, 11.564], [5.498, 1.942, 7.58], [7.614, 9.189, 11.352], [6.764, 9.386, 15.346], [5.616, 0.344, 10.79], [2.641, 5.351, 9.203], [0.998, 2.175, 16.782], [8.62, 5.064, 6.481], [3.021, 6.167, 7.787], [4.294, 2.463, 12.086], [9.716, 4.271, 10.655], [6.166, 9.26, 10.734], [7.968, 10.445, 15.156], [4.971, 8.446, 11.554], [8.54, 4.474, 15.261], [7.559, 5.541, 11.384], [2.45, 4.68, 5.578], [6.457, 4.384, 7.81], [3.416, 8.642, 6.042], [3.221, 0.674, 7.22], [8.366, 5.874, 8.946], [1.993, 8.897, 6.838], [6.089, 3.212, 6.758], [10.066, 3.959, 15.347], [8.752, 9.887, 7.103], [2.376, 6.126, 6.272], [6.188, 8.374, 7.593], [5.011, 3.895, 5.755], [3.683, 1.653, 9.654], [0.849, 7.415, 10.49], [6.92, 2.272, 13.944], [9.232, 0.253, 5.803], [8.874, 5.625, 10.45], [1.076, 3.583, 15.909], [0.744, 7.982, 7.364], [3.233, 3.182, 7.573], [9.786, 8.64, 7.275], [0.894, 7.848, 8.948], [7.53, 5.58, 7.597], [8.826, 3.444, 6.382], [0.48, 1.343, 7.421], [0.002, 1.269, 5.861], [3.533, 9.895, 5.011], [3.747, 10.009, 14.27], [3.462, 3.5, 5.974], [7.404, 2.807, 5.91], [4.726, 8.61, 6.975], [8.807, 0.345, 8.422], [3.287, 2.171, 5.067], [8.892, 3.511, 18.38], [3.953, 1.818, 8.122], [1.355, 4.323, 9.095], [2.821, 0.724, 5.614], [2.109, 6.351, 10.467], [9.991, 2.781, 5.454], [8.193, 5.321, 13.897], [9.069, 2.975, 7.924], [7.092, 4.833, 12.754], [6.768, 6.92, 7.174], [9.789, 1.638, 8.481], [0.836, 6.633, 6.434], [4.262, 1.173, 11.081], [7.237, 9.408, 6.929], [3.112, 0.252, 11.789], [0.026, 2.003, 9.891], [9.308, 9.6, 14.846], [3.229, 7.18, 5.361], [1.272, 0.677, 5.1], [9.886, 6.83, 10.865], [7.44, 3.249, 15.181], [6.108, 8.675, 9.18], [3.662, 3.526, 18.353], [6.284, 3.077, 17.944], [9.064, 1.704, 20.27], [10.184, 5.26, 23.94], [2.127, 5.266, 23.979], [7.695, 3.518, 22.171], [2.631, 1.678, 18.349], [0.979, 0.011, 23.559], [9.225, 10.368, 18.368], [10.221, 3.51, 21.982], [2.128, 8.76, 23.979], [4.258, 8.542, 16.664], [4.928, 5.272, 23.92], [0.055, 0.03, 19.882], [3.559, 8.765, 22.444], [10.236, 3.508, 19.909], [2.58, 5.383, 18.543], [3.88, 8.77, 20.256], [4.93, 1.771, 23.922], [1.136, 8.79, 20.023], [10.221, 7.012, 21.983], [4.97, 7.017, 21.962], [1.084, 2.033, 19.707], [6.629, 7.158, 18.221], [8.812, 5.268, 22.467], [6.341, 5.148, 19.771], [8.811, 1.768, 22.466], [0.979, 7.013, 23.561], [7.697, 7.02, 22.171], [6.22, 0.02, 23.554], [4.929, 8.769, 23.918], [2.596, 8.666, 18.252], [0.98, 3.512, 23.561], [2.441, 0.012, 22.161], [4.969, 3.515, 21.966], [1.412, 0.023, 18.316], [9.125, 7.126, 18.426], [3.853, 5.222, 20.324], [6.221, 3.519, 23.554], [6.393, 1.722, 20.019], [6.567, 10.37, 18.246], [7.369, 5.27, 23.984], [3.89, 0.028, 18.34], [2.443, 3.515, 22.164], [10.184, 8.768, 23.938], [7.828, 8.765, 18.81], [3.81, 1.738, 20.239], [2.13, 1.761, 23.978], [7.786, 0.899, 13.798], [6.221, 7.02, 23.551], [9.054, 5.317, 20.301], [1.059, 5.088, 19.863], [5.218, 6.997, 19.852], [7.913, 5.444, 18.501], [6.415, 8.743, 20.229], [3.56, 1.764, 22.447], [7.371, 1.771, 23.989], [7.693, 0.021, 22.172], [5.172, 3.422, 19.807], [7.368, 8.771, 23.984], [3.559, 5.267, 22.446], [5.211, 10.462, 19.897], [2.44, 7.015, 22.159], [8.811, 8.77, 22.465], [9.12, 8.789, 20.382], [2.187, 3.461, 14.696], [1.07, 0.592, 14.138], [4.968, 0.018, 21.965], [10.188, 1.762, 23.935], [10.219, 0.008, 21.98], [0.058, 7.053, 19.854], [7.787, 1.662, 18.435], [1.376, 7.036, 18.299], [1.643, 8.982, 16.415], [8.144, 0.987, 16.389], [5.442, 1.902, 14.505], [3.508, 4.751, 12.128], [7.172, 3.186, 12.631], [5.607, 5.222, 13.234], [3.535, 1.641, 16.394], [3.083, 6.521, 13.108], [9.564, 9.942, 12.303], [0.362, 10.479, 16.201], [1.584, 4.665, 16.972], [4.881, 3.49, 16.202], [3.191, 8.609, 12.624], [3.91, 4.76, 10.0], [4.901, 10.31, 16.192], [6.118, 6.98, 15.467], [4.649, 5.354, 16.369], [1.625, 3.49, 11.6], [3.834, 6.952, 18.454], [7.985, 5.405, 16.457], [2.856, 1.507, 13.784]]}, "structure_after_r2SCAN": {"cell_angstrom": [10.5, 10.5, 29.0], "elements": "Si O O O O O Si O O O O O Si Si O Si O O O Si O O O Si O Si Si Si O O Si Si O Si Si Si O O O Si Si O Si O O Si O O O O O Si O Si O O O O Si O Si O Si O O O O O O O O O O O O O O O Hf Hf O O O O O Hf Hf Hf Hf O O O O O O O Hf O Hf Hf O Hf O Hf Hf O O O O O Hf O O O O O O Hf O O O Hf O O Hf Hf O Hf O O Hf O Hf Hf O Hf O O O O O O Hf Hf O O O O Ce O O O O Sr Ce O Ce Ce O Ce Sr O O O O Ce", "tags": "1101111100111111100001001000011101100010000010000010101010100010111001111112221212212121112122112122222122211121121221121211111222122122111222111111111111111111111111", "positions_angstrom": [[0.647, 3.454, 10.308], [1.175, 8.43, 11.556], [5.498, 1.942, 7.58], [7.741, 9.071, 11.263], [6.852, 8.902, 15.155], [5.688, 0.215, 10.804], [2.673, 5.302, 9.18], [1.1, 1.607, 16.632], [8.62, 5.064, 6.481], [3.021, 6.167, 7.787], [4.276, 2.238, 12.093], [9.73, 4.169, 10.627], [6.27, 9.144, 10.721], [8.047, 9.974, 14.999], [5.146, 8.266, 11.562], [8.624, 3.966, 15.143], [7.559, 5.299, 11.371], [2.45, 4.68, 5.578], [6.457, 4.384, 7.81], [3.416, 8.642, 6.042], [3.221, 0.674, 7.22], [8.359, 5.849, 8.96], [1.993, 8.897, 6.838], [6.089, 3.212, 6.758], [10.131, 3.419, 15.269], [8.752, 9.887, 7.103], [2.376, 6.126, 6.272], [6.188, 8.374, 7.593], [5.011, 3.895, 5.755], [3.732, 1.566, 9.653], [0.852, 7.3, 10.467], [6.975, 1.833, 13.775], [9.232, 0.253, 5.803], [8.872, 5.514, 10.44], [1.135, 3.056, 15.838], [0.744, 7.982, 7.364], [3.233, 3.182, 7.573], [9.786, 8.64, 7.275], [0.874, 7.792, 8.948], [7.53, 5.58, 7.597], [8.826, 3.444, 6.382], [0.48, 1.343, 7.421], [0.002, 1.269, 5.861], [3.533, 9.895, 5.011], [3.772, 9.6, 14.193], [3.462, 3.5, 5.974], [7.404, 2.807, 5.91], [4.726, 8.61, 6.975], [8.807, 0.345, 8.422], [3.287, 2.171, 5.067], [9.001, 2.95, 18.248], [3.953, 1.818, 8.122], [1.36, 4.304, 9.074], [2.821, 0.724, 5.614], [2.166, 6.3, 10.454], [9.991, 2.781, 5.454], [8.37, 4.819, 13.773], [9.069, 2.975, 7.924], [7.185, 4.438, 12.683], [6.768, 6.92, 7.174], [9.789, 1.638, 8.481], [0.836, 6.633, 6.434], [4.297, 0.983, 11.042], [7.237, 9.408, 6.929], [3.182, -0.005, 11.71], [0.069, 1.945, 9.879], [9.401, 9.162, 14.676], [3.229, 7.18, 5.361], [1.272, 0.677, 5.1], [9.905, 6.698, 10.878], [7.506, 2.761, 15.036], [6.111, 8.616, 9.174], [3.784, 2.967, 18.223], [6.356, 2.431, 17.789], [9.217, 1.128, 20.124], [10.347, 4.673, 23.797], [2.29, 4.679, 23.836], [7.858, 2.931, 22.028], [2.77, 1.116, 18.221], [1.142, -0.576, 23.417], [9.363, 9.793, 18.205], [10.384, 2.923, 21.84], [2.291, 8.173, 23.836], [4.413, 8.004, 16.498], [5.091, 4.685, 23.778], [0.191, -0.535, 19.724], [3.722, 8.178, 22.302], [10.378, 2.946, 19.765], [2.722, 4.824, 18.424], [4.034, 8.207, 20.116], [5.093, 1.184, 23.78], [1.284, 8.228, 19.864], [10.384, 6.425, 21.84], [5.133, 6.43, 21.82], [1.219, 1.474, 19.551], [6.764, 6.597, 18.093], [8.975, 4.681, 22.324], [6.474, 4.553, 19.594], [8.974, 1.181, 22.324], [1.142, 6.426, 23.419], [7.86, 6.433, 22.029], [6.383, -0.567, 23.412], [5.092, 8.182, 23.776], [2.719, 8.102, 18.096], [1.143, 2.925, 23.419], [2.604, -0.575, 22.018], [5.132, 2.928, 21.824], [1.548, -0.538, 18.159], [9.272, 6.554, 18.288], [4.006, 4.649, 20.183], [6.384, 2.932, 23.411], [6.539, 1.153, 19.904], [6.707, 9.793, 18.13], [7.532, 4.683, 23.841], [4.031, -0.524, 18.188], [2.606, 2.928, 22.022], [10.347, 8.181, 23.796], [7.965, 8.195, 18.683], [3.95, 1.154, 20.094], [2.293, 1.174, 23.836], [7.865, 0.476, 13.668], [6.384, 6.433, 23.408], [9.198, 4.743, 20.164], [1.206, 4.527, 19.75], [5.361, 6.431, 19.71], [8.062, 4.886, 18.379], [6.567, 8.166, 20.106], [3.723, 1.178, 22.304], [7.534, 1.184, 23.846], [7.856, -0.566, 22.03], [5.304, 2.837, 19.673], [7.531, 8.184, 23.842], [3.722, 4.68, 22.304], [5.353, 9.884, 19.755], [2.603, 6.428, 22.017], [8.974, 8.184, 22.323], [9.277, 8.217, 20.235], [2.255, 3.039, 14.632], [1.099, 0.206, 14.019], [5.131, -0.569, 21.823], [10.351, 1.175, 23.793], [10.382, -0.579, 21.837], [0.207, 6.487, 19.717], [7.914, 1.09, 18.309], [1.513, 6.473, 18.158], [1.796, 8.438, 16.257], [8.205, 0.473, 16.264], [5.503, 1.438, 14.332], [3.608, 4.476, 12.079], [7.223, 2.787, 12.48], [5.728, 4.799, 13.273], [3.656, 1.148, 16.25], [3.298, 6.261, 13.086], [9.702, 9.812, 12.196], [0.471, 9.93, 16.052], [1.596, 4.094, 16.953], [5.017, 2.997, 16.092], [3.28, 8.3, 12.479], [3.937, 4.665, 9.949], [5.004, 9.806, 16.059], [6.115, 6.482, 15.39], [4.606, 4.835, 16.266], [1.668, 3.418, 11.546], [3.97, 6.406, 18.33], [8.031, 4.866, 16.339], [2.928, 1.116, 13.756]]}, "run_times": ["melt and quench of 2 cells with the learned potential PET-MAD, 64 runs (166 atoms): 2,033 to 5,588 s each on 4 vCPUs (AMD EPYC, Intel Xeon).", "r²SCAN relaxation, 128 runs (166 atoms): 487 to 14,001 s each on 16 vCPUs (AMD EPYC, Intel Xeon).", "HSE06 single point, 4 runs (166 atoms): 531 to 1,068 s each on 16 vCPUs (AMD EPYC, Intel Xeon)."]}